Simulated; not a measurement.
{"formula": "Y2SnSe", "space_group": "R-3m", "property": "band gap", "method": {"name": "HSE06, without phonons or spin–orbit coupling, but for the values that name the coupling", "program": "dft", "known_error": "In our tests HSE06 closed several narrow gaps, of up to 0.3 eV, and an optical one of 0.75 eV. A zero can also be false where the real crystal has a lower symmetry."}, "notes": ["The calculation keeps the crystal's symmetry, so it could miss a gap that needs orbitals or charges to order, or atoms to pair."], "structure": {"cell": {"a": 4.226, "c": 20.931}, "sites": [["Y", "6c", 0, 0, 0.2485], ["Sn", "3a", 0, 0, 0], ["Se", "3b", 0, 0, 0.5]], "relaxed_in": "r²SCAN+rVV10", "starting_structure": "a calculated one from the Alexandria database"}, "values": {"band_gap_eV": 0.0, "band_gap_with_spin_orbit_eV": 0.0}, "ground_state": {"method": "r²SCAN+rVV10", "program": "dft", "energy_above_hull_meV_per_atom": 35, "band_gap_eV": 0.0, "band_gap_with_spin_orbit_eV": 0.0, "magnetic_order": "none"}, "notes_on_the_results": {"notes": ["When HSE06 is made self-consistent with spin–orbit coupling, there is still no gap.", "The remaining notes are on the crystal's structure and ground state.", "Another structure of this formula, one from Alexandria in space group I4_1/amd, lies 33 meV per atom below the crystal."]}, "run_times": {"this_property": ["HSE06 single point with band energies (4 atoms, 196 k-points, bands at 4 k-points): 18 s on 16 vCPUs (AMD EPYC).", "r²SCAN+SOC single point with band energies (4 atoms, 256 k-points, with a search for the band edges over many further k-points): 10 s on 16 vCPUs (AMD EPYC).", "HSE06+SOC single point with band energies (4 atoms, 196 k-points, bands at 2 k-points): 2.2 min on 16 vCPUs (AMD EPYC).", "r²SCAN single point, 2 runs (4 atoms): 4 s (108 k-points) and 13 s (2,048 k-points) on 4 vCPUs (AMD EPYC).", "r²SCAN single point with band energies (4 atoms, 500 k-points, bands at 213 k-points): 10 s on 4 vCPUs (AMD EPYC).", "Together these used 44 vCPU-minutes."]}}